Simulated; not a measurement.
{"formula": "Sr2MnSnCl8", "space_group": "P2/m", "property": "effective masses", "method": {"name": "r²SCAN+U+rVV10 without spin–orbit coupling or phonons, as the bare bands' conductivity masses, averaged over each edge's carriers at 300 K", "program": "The DFT code and BoltzTraP2 26.3.1", "known_error": "We have no test on magnets, whose masses depend strongly on the functional and the U."}, "notes": ["A carrier's mass is the harmonic mean over directions.", "The distance to the next band is the least at one k-point, among the states within 0.1 eV of the edge.", "Spin–orbit coupling on its heavy atoms can change the masses markedly.", "The moments are held in their order, which a real crystal may have lost at 300 K. Another order, even of nearly the same energy, can halve or double a heavy mass.", "These masses can depend strongly on the U, and with the same U two codes differed by a quarter in one of our tests. Real carriers in such a crystal may hop as small polarons, which are left out.", "The remaining notes are on the crystal's structure and ground state.", "In our tests on five chlorides and bromides, the gap in r²SCAN with a U was up to 1.5 eV too narrow.", "r²SCAN+U+rVV10 can choose the wrong magnetic order, or give one to a crystal that really has none."], "caution": "The crystal's structure or ground state is in some doubt; see the notes after the results.", "values": {"electron_mass_mₑ": 1.5, "electron_masses_by_direction_mₑ": {"along b": 0.76, "at 3° from c": 1.6, "at 3° from the normal to the bc plane": 14}, "electron_density_of_states_mass_mₑ": 2.3, "effective_density_of_conduction_states_at_300_K_per_cm3": 8.7e+19, "distance_to_the_next_conduction_band_of_its_spin_eV": 0.21, "hole_mass_mₑ": 1.5, "hole_masses_by_direction_mₑ": {"at 2° from [101]": 1.0, "along b": 1.1, "at 4° from [10−1]": 7.2}, "hole_density_of_states_mass_mₑ": 1.8, "effective_density_of_valence_states_at_300_K_per_cm3": 5.9e+19, "distance_to_the_next_valence_band_of_its_spin_eV": 0.31}, "structure": {"cell": {"a": 6.28, "b": 8.485, "c": 6.475, "beta": 90.43}, "sites": [["Sr", "2i", 0, 0.2407, 0], ["Mn", "1g", 0.5, 0, 0.5], ["Sn", "1h", 0.5, 0.5, 0.5], ["Cl", "2m", 0.2661, 0, 0.1753], ["Cl", "2n", 0.25, 0.5, 0.1429], ["Cl", "4o", 0.2721, 0.2266, 0.6419]], "relaxed_in": "r²SCAN+U+rVV10 (U = 1.7 eV on Mn)", "starting_structure": "a calculated one from the Alexandria database"}, "ground_state": {"method": "r²SCAN+U+rVV10", "program": "dft", "energy_above_hull_meV_per_atom": 78, "magnetic_order": "antiferromagnetic", "kind_of_order_is_decided_in_this_method": false}, "notes_on_the_results": {"notes": ["The magnetic cell is twice as large as the crystal's primitive cell. That folds the bands, so the next band can be the same one, brought from another wavevector.", "The remaining notes are on the crystal's structure and ground state.", "The magnetic order is undecided, since the lowest states are too close to rank with confidence."]}, "run_times": {"this_property": ["r²SCAN+U+rVV10 single point with band energies, 5 runs (24 atoms, 54 k-points, spin-polarised): from 39 s (bands at 27 k-points) to 3.7 min (bands at 320 k-points) on 16 vCPUs (Intel Xeon), summing to 12 min.", "BoltzTraP2, band interpolation and Boltzmann transport (24 atoms, 8 bands, 450 irreducible k-points): 3 s on 4 vCPUs (AMD EPYC).", "Together these used 3.1 vCPU-hours."]}}